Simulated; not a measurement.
{"formula": "Cs3Na3MnCl8", "space_group": "R-3m", "property": "refractive index and optical absorption", "method": {"name": "r²SCAN+U+rVV10 by independent particles, moved to HSE06's gap, without excitons, local fields, phonons or spin–orbit coupling", "program": "dft", "known_error": "We have no test on magnets, and in our tests on 54 other crystals with direct gaps over 1.2 eV, it missed the refractive index measured below the gap by 3% on average."}, "notes": ["In a magnet one shift for all transitions is crude, and those within an ion's own shell, which colour many such crystals, are missing.", "The onsets share the error of HSE06's gap. We have no test on such salts of divalent manganese, and in our tests on ten ionic halides without moments, to which it gave 4 to 6 eV, HSE06 was 1.1 to 2.6 eV narrower than the measured band gap.", "The remaining notes are on the crystal's structure and ground state.", "In our tests on five chlorides and bromides, the gap in r²SCAN with a U was up to 1.5 eV too narrow.", "r²SCAN+U+rVV10 can choose the wrong magnetic order, or give one to a crystal that really has none."], "caution": "The crystal's structure or ground state is in some doubt; see the notes after the results.", "structure": {"cell": {"a": 8.186, "c": 23.519}, "sites": [["Cs", "9d", 0.5, 0, 0.5], ["Na", "9e", 0.5, 0, 0], ["Mn", "3a", 0, 0, 0], ["Cl", "6c", 0, 0, 0.2694], ["Cl", "18h", 0.1526, 0.8474, 0.0604]], "relaxed_in": "r²SCAN+U+rVV10 (U = 1.7 eV on Mn)", "starting_structure": "a calculated one from the Alexandria database"}, "values": {"refractive_index_at_long_wavelengths": 1.61, "electronic_permittivity": 2.6, "refractive_index_at_589_nm": 1.63, "refractive_index_at_589_nm_by_polarisation": {"across c": 1.63, "along c": 1.65}, "birefringence_at_long_wavelengths": 0.017, "birefringence_at_589_nm": 0.019, "abbe_number": 46, "onset_of_direct_absorption_at_1_per_μm_eV": 5.87, "onset_above_band_gap_eV": 0.96, "onset_of_direct_absorption_at_10_per_μm_eV": 6.66, "direct_absorption_at_589_nm_per_μm": 0, "efficiency_of_an_ideal_solar_cell_0.5_μm_thick_by_direct_absorption_percent": 0.0}, "ground_state": {"method": "r²SCAN+U+rVV10", "program": "dft", "energy_above_hull_meV_per_atom": 77, "magnetic_order": "ferromagnetic", "kind_of_order_is_decided_in_this_method": false}, "notes_on_the_results": {"notes": ["Every transition is moved up by 0.81 eV, which makes the least direct gap 4.94 eV, as in HSE06. That is also its band gap, to within 0.02 eV.", "The transition across r²SCAN+U+rVV10's least direct gap, at Γ, is forbidden or nearly so: its Kane energy 2|p|²/m is under 0.01 eV. The first transition at that point whose mean Kane energy is 1 eV or more lies 0.93 eV higher.", "Direct absorption that is under 1 per μm, but can still matter in a thick piece, begins at the least direct gap of 4.94 eV.", "The polarisations' onsets lie close together: their spread, from where one reaches 1 per μm to where all do, is 0.03 eV.", "Up to 12 eV, the mean ε₂, smoothed by 0.1 eV, has a peak of 3.9 at 10.9 eV.", "The remaining notes are on the crystal's structure and ground state.", "The magnetic order is undecided, since the lowest states are too close to rank with confidence. The spins lie 8.2 Å or more apart and hardly couple, so they would be paramagnetic at all but the lowest temperatures.", "The gap depends on the order: in r²SCAN+U+rVV10 and on the same k-points, another state, with opposed spins and no net moment, has a gap that is 0.11 eV wider."]}, "run_times": {"this_property": ["HSE06 single point with band energies (15 atoms, 16 k-points, bands at 2 k-points, spin-polarised): 27 s on 16 vCPUs (AMD EPYC).", "r²SCAN+U+rVV10 single point with independent-particle optics (15 atoms, 108 k-points, 150 bands, k·p interpolation between the k-points, spin-polarised): 24 s on 16 vCPUs (AMD EPYC).", "r²SCAN+U+rVV10 single point with independent-particle optics (15 atoms, 108 k-points, 1 k-point for the optics, 44 empty bands, spin-polarised): 27 s on 16 vCPUs (AMD EPYC).", "Together these used 21 vCPU-minutes."]}}